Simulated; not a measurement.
{"formula": "ZrPtP", "space_group": "P-6m2", "property": "optical response and colour of a metal", "method": {"name": "r²SCAN", "program": "dft", "known_error": "In our tests on 21 metals, its reflectance near 633 nm missed the measured one by 4 percentage points in the median, but by 19 to 28 in copper, TiN and AuAl₂, and in an earlier test by 38 in VN."}, "notes": ["The spectrum is that of independent particles, without local fields or spin–orbit coupling. The free electrons' damping isn't calculated, but taken as 0.1 eV. The transitions between bands are smeared by 0.1 eV, and their lifetimes, which would smooth peaks and dips, are left out.", "A reflectance is a flat surface's at normal incidence, and the colour is that of its mirror reflection in daylight. They and ε are means over polarisations. The film is free-standing and has that mean ε, and the sunlight is AM1.5G. The sphere is far smaller than the wavelength, and a value for a range is a mean over photon energy.", "The lowest plasmon is taken as the first energy at which ε₁ rises through zero with an ε₂ under 2, or under 5 if that zero is sharp. The strongest peak of energy loss can lie far higher."], "structure": {"cell": {"a": 4.006, "c": 3.672}, "sites": [["Zr", "1a", 0, 0, 0], ["Pt", "1d", "1/3", "2/3", 0.5], ["P", "1f", "2/3", "1/3", 0.5]], "relaxed_in": "r²SCAN", "starting_structure": "a calculated one from the Alexandria database"}, "values": {"unscreened_plasma_energy_of_free_electrons_eV": 4.5, "least_unscreened_plasma_energy_over_polarisations_eV": 3.98, "polarisation_of_plasmon_and_onset": "along c", "lowest_plasmon_eV": 6.77, "interband_onset_eV": null, "reflectance_percent": {"450 nm": 47, "550 nm": 48, "633 nm": 48, "650 nm": 47}, "permittivity_at_633_nm": {"ε1": 13, "ε2": 18}, "interband_ε2": {"0.5 eV": 5.5, "0.75 eV": 5.7, "1 eV": 7.6, "1.25 eV": 11, "1.5 eV": 11, "2 eV": 18, "3 eV": 16, "5 eV": 9.7}, "colour_CIELAB": {"L*": 74, "a*": 1, "b*": 1, "C*": 2}, "sunlight_absorbed_by_an_opaque_piece_percent": 52, "daylight_through_a_10_nm_film_percent": 24, "width_of_hyperbolic_range_eV": 0.0, "absorption_of_a_small_sphere_in_water_um2_per_um3": {"400 to 700 nm": 11, "700 to 1350 nm": 5.6}, "mean_interband_ε2_from_800_to_2500_nm": 8.3}, "ground_state": {"method": "r²SCAN", "program": "dft", "energy_above_hull_meV_per_atom": 61, "magnetic_order": "none"}, "notes_on_the_results": {"notes": ["The free electrons' plasma energy is 4.50 eV (4.0 across c and 5.4 along c). The plasmon is given for light polarised along c, where the crystal conducts best. That polarisation's ε₁ first rises through zero at 1.11 eV, but with an ε₂ of 12 that is too damped to count as a plasmon. The lowest zero that is sharp, or has little loss, is the plasmon at 6.77 eV. By axis, the lowest plasmons are: none under 8 eV (a zero at 0.82 eV is too damped) across c and 6.77 eV (a zero at 1.11 eV is too damped) along c.", "Up to 8 eV, the mean ε₂ of the transitions between bands has a local peak of 18 at 2.1 eV. For light polarised along c, the ε₂ of the transitions between bands is already over 1 at 0.3 eV, the lowest energy that is looked at, so no onset is given. A clear window, in which it stays under 1 just above the plasmon, is looked for only where the plasmon lies under 5 eV.", "At 633 nm, depending on the polarisation, it reflects 48% across c and 46% along c, a contrast of 2 points.", "Between 0.5 and 5 eV, a small sphere of it in water absorbs with its most prominent peak at 1.00 eV, where its cross-section for each volume is 6.7 μm² per μm³ and ε is −4.9 + 9.2i for the polarisation that absorbs most. By 5 eV that cross-section has risen further, to 42. The sphere's plasmon needs ε₁ near −3.5 and a small ε₂.", "From 4.23 eV to 5.57 eV, ε₁ is negative for one polarisation and positive for another, and that is the widest of several such stretches. But to count as hyperbolic it has to be larger in size than ε₂ in both, and no such range is 0.05 eV wide. Within that stretch it comes nearest at 5.20 eV, where ε is −3.3 + 9.5i across c and 6.1 + 9.4i along c."]}, "run_times": {"this_property": ["r²SCAN single point with independent-particle optics (3 atoms, 1,452 k-points, 44 bands, k·p interpolation between the k-points): 18 s on 4 vCPUs (AMD EPYC)."]}}